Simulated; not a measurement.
{"formula": "RuAl5", "space_group": "I4/mcm", "property": "orbital make-up of the electronic states", "method": {"name": "r²SCAN, with Löwdin's projections of the states", "program": "our DFT code", "known_error": "In our tests on 61 crystals, our DFT code and VASP agreed within 0.05 eV on a centre and 1 point on a share nine times in ten, but another choice of orbitals often changes a share by 10 to 60% of itself, and typically moves a centre by 0.1 eV, or by 0.3 for an early metal's d and 0.7 for a metal's p."}, "notes": ["Our DFT code projects the states on free atoms' orbitals, made orthogonal by Löwdin's method, and our own script averages over energy, so counts and shares are approximate.", "A shell's centre is the mean energy of the middle 80% of its filled states, over all its element's atoms, and its marks are the means around their 10% and 90% points. Its count includes its share of the bonds, so a formally empty shell has one too.", "Energies are from the Fermi level, and states are counted down to −12 eV, or −17 for Al 3p. A shell may have gaps between its marks, so its centre is a mean and needn't be a level. Weight in a distant band can pull a mark far out, and the centre too.", "Densities of states are of both spins, and are converged to about 5%, except beside narrow peaks and in dips. Those at the Fermi level are averaged over about 0.1 eV, so beside a steep edge they take in its tail.", "The rest of the states lies in shells that aren't named, such as most elements' outer s, or in no orbital, as between the atoms. Most metals' empty p shells aren't projected on, so their neighbours' counts and shares take in part of that weight."], "values": {"filled_shells": {"Ru 4d": {"electrons_per_atom": 7.7, "centre_eV": -2.68, "lower_mark_eV": -4.8, "upper_mark_eV": -0.8}, "Al 3p": {"electrons_per_atom": 2.0, "centre_eV": -3.59, "lower_mark_eV": -7.7, "upper_mark_eV": -0.6}}, "states_at_the_fermi_level_per_eV_per_atom": 0.42, "mean_states_per_eV_per_atom_in_ranges_from_the_fermi_level": {"−1.5 to 0 eV": 0.49, "−0.3 to 0 eV": 0.43, "0 to 0.3 eV": 0.42, "0 to 1.5 eV": 0.27}, "shares_at_the_fermi_level_percent": {"Al 3p": 63, "Ru 4d": 20, "the rest": 17}, "states_at_the_fermi_level_per_eV_per_atom_of_its_element": {"Ru 4d": 0.5, "Al 3p": 0.32}}, "structure": {"cell": {"a": 6.396, "c": 9.699}, "sites": [["Ru", "4a", 0, 0, 0.25], ["Al", "4c", 0, 0, 0], ["Al", "16l", 0.1541, 0.6541, 0.1467]], "relaxed_in": "r²SCAN", "starting_structure": "a calculated one from the Alexandria database"}, "ground_state": {"method": "r²SCAN", "program": "our DFT code", "energy_above_hull_meV_per_atom": 59, "magnetic_order": "none"}, "notes_on_the_results": {"notes": ["Within 1.5 eV of the Fermi level the density of states, per eV and atom and averaged over about 0.1 eV, is highest (0.57) at −0.45 eV. Within 1.5 eV of the Fermi level it is lowest (0.16) at +1.15 eV."]}, "run_times": {"this_property": ["Our DFT code, r²SCAN single point with density of states (12 atoms, 8×8×8 k-mesh, 14×14×14 k-mesh for the density of states): 19 s on 16 vCPUs (AMD EPYC)."]}}